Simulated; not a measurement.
{"formula": "NpO2F2", "space_group": "R-3m", "property": "Bader charges", "method": {"name": "r²SCAN+rVV10, with Bader's analysis of the density", "program": "our DFT code", "known_error": "In our tests on over 100 crystals, our DFT code's and VASP's mean charges of an element differed by 0.01 e in the median, and by about 0.3 e at most, in perchlorates, where our DFT code's match a calculation with all the electrons."}, "notes": ["A Bader charge is not an oxidation state: in a salt it's usually smaller, and in an alloy it also counts how the atoms share the space.", "Our own script averages the atoms' charges, and gives any maximum of the density on a bond between two like atoms of a non-metal or metalloid to those atoms.", "The values leave out spin–orbit coupling.", "The remaining notes are on the crystal's structure and ground state.", "A partly filled 5f shell has several states in r²SCAN, and a calculation can end in one that is up to 0.1 eV per atom above the lowest, with another gap and another ranking of the magnetic orders.", "The ground state's moments on neptunium are the spins alone, without the orbital moments that spin–orbit coupling brings. The real moments on neptunium, and their order, may be quite different, or they may vanish.", "r²SCAN puts the filled 5f levels of neptunium too high and the empty ones too low, so the real gap may be much wider than r²SCAN's, as it was by 1.5 to 2 eV in our tests of three dioxides.", "r²SCAN+rVV10 can choose the wrong magnetic order, or give one to a crystal that really has none."], "caution": "The crystal's structure or ground state is in some doubt; see the notes after the results.", "structure": {"cell": {"a": 4.183, "c": 15.031}, "sites": [["Np", "3a", 0, 0, 0], ["O", "6c", 0, 0, 0.1159], ["F", "6c", 0, 0, 0.3379]], "relaxed_in": "r²SCAN+rVV10", "starting_structure": "a calculated one from the Materials Project"}, "values": {"mean_charges_e": {"Np": 3.01, "O": -0.77, "F": -0.74}, "mean_basin_volumes_Å3": {"Np": 14.2, "O": 17.0, "F": 12.9}}, "ground_state": {"method": "r²SCAN+rVV10", "program": "our DFT code", "energy_above_hull_meV_per_atom": null, "magnetic_order": "ferromagnetic", "kind_of_order_is_decided_in_this_method": false}, "notes_on_the_results": {"notes": ["The basins leave out 2% of the cell, where the density is under 0.001 electrons per bohr³.", "The remaining notes are on the crystal's structure and ground state.", "The magnetic order is undecided, since the lowest states are too close to rank with confidence.", "The gap can differ in other magnetic orders that lie close in energy.", "The f electrons can settle in several states here, and a plain start needn't reach the lowest. So after a first relaxation and search of the magnetic orders, our DFT code searched for it, on coarse settings and with no symmetry imposed. The r²SCAN+rVV10 structure and order were then found again, starting from that search's orbitals. A lower state may still exist, as in a larger cell. The crystal isn't compared with competing phases, since their orbitals weren't searched in that way. The ground state wasn't run with spin–orbit coupling."]}, "run_times": {"this_property": ["Our DFT code, r²SCAN+rVV10 single point with Bader charges (5 atoms, 784 k-points, spin-polarised): 3.1 min on 4 vCPUs (Intel Xeon)."]}}